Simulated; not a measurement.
{"formula": "K2V3MoF12", "space_group": "R-3m", "property": "band gap", "method": {"name": "HSE06, without phonons or spin–orbit coupling", "program": "dft", "known_error": "In our tests HSE06 and r²SCAN disagreed on which magnets are half-metals, as on Co₂MnSi and Co₂FeSi, and we have no test of one spin's gap against measurement."}, "notes": ["HSE06 exaggerates a metal's splitting of the spins, and can make a half-metal of one that really has no such gap, or no moments.", "The calculation keeps the crystal's symmetry, so it could miss a gap that needs orbitals or charges to order, or atoms to pair.", "Spin–orbit coupling, which is left out, can open a gap in a partly filled 4d or 5d shell.", "An atomic sphere holds only a third to three quarters of a 4d or 5d ion's spin.", "The remaining notes are on the crystal's structure and ground state.", "r²SCAN+U can choose the wrong magnetic order, or give one to a crystal that really has none."], "caution": "The crystal's structure or ground state is in some doubt; see the notes after the results.", "structure": {"cell": {"a": 7.525, "c": 18.587}, "sites": [["K", "6c", 0, 0, 0.3174], ["V", "9d", 0.5, 0, 0.5], ["Mo", "3a", 0, 0, 0], ["F", "18h", 0.1225, 0.8775, 0.1923], ["F", "18h", 0.1345, 0.8655, 0.9417]], "relaxed_in": "r²SCAN+U (U = 1 eV on V and 2.7 eV on Mo)", "starting_structure": "a calculated one from the Alexandria database"}, "values": {"band_gap_eV": 0.0, "gap_of_one_spin_eV": 8.38, "sizes_of_the_largest_moments_within_atomic_spheres_μB": {"V": 2.03, "Mo": 1.76}}, "ground_state": {"method": "r²SCAN+U", "program": "dft", "energy_above_hull_meV_per_atom": 30, "band_gap_eV": 0.0, "magnetic_order": "ferromagnetic", "kind_of_order_is_decided_in_this_method": false}, "notes_on_the_results": {"notes": ["The bands touch, cross or nearly do, so any gap is under 0.05 eV.", "The band edges aren't followed once the gap has closed, so how far the bands overlap or have crossed is unknown.", "It is a half-metal in HSE06: the minority spin has a gap of 8.38 eV, with the Fermi level about 6.3 eV above the gap's lower edge.", "In r²SCAN+U it is a half-metal too.", "The remaining notes are on the crystal's structure and ground state.", "The lowest calculated mixture of competing phases rests on the fitted energy of Mo, with which that metal's compounds are usually off by 0.1 eV for each of its atoms, and seldom by over 0.3. Alloys and other metal-rich compounds of Mo are left out in r²SCAN+U, and one of them might lower the mixture.", "The magnetic order is undecided, since the lowest states are too close to rank with confidence.", "The crystal comes out as a metal with its U, which suits insulators: a U favours moments, and an order of charges or orbitals that would open a gap can be missed."]}, "run_times": {"this_property": ["HSE06 single point with band energies (18 atoms, 4×4×4 k-mesh, bands at 2 k-points, spin-polarised): 1.8 min on 16 vCPUs (Intel Xeon).", "HSE06 single point with band energies (18 atoms, 4×4×4 k-mesh, bands at 2 k-points, spin-polarised): 78 s on 32 vCPUs (Intel Xeon).", "PBEsol+U single point, 2 runs (18 atoms, 2×2×2 k-mesh, spin-polarised): 9 to 11 s each on 4 vCPUs (Intel Xeon).", "PBEsol+U search for the lowest filling of the orbitals (18 atoms, 2×2×2 k-mesh, spin-polarised, light settings): 56 s on 4 vCPUs (Intel Xeon).", "Together these used 76 vCPU-minutes."]}}